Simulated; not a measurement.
{"formula": "HAsTeO5", "space_group": "P2_1/c", "property": "orbital make-up of the electronic states", "method": {"name": "r²SCAN+rVV10, with Löwdin's projections of the states", "program": "our DFT code", "known_error": "In our tests on 61 crystals, our DFT code and VASP agreed within 0.05 eV on a centre and 1 point on a share nine times in ten, but another choice of orbitals often changes a share by 10 to 60% of itself, and typically moves a centre by 0.1 eV, or by 0.3 for an early metal's d and 0.7 for a metal's p."}, "notes": ["Our DFT code projects the states on free atoms' orbitals, made orthogonal by Löwdin's method, and our own script averages over energy, so counts and shares are approximate.", "A shell's centre is the mean energy of the middle 80% of its filled states, over all its element's atoms, and its marks are the means around their 10% and 90% points. Its count includes its share of the bonds, so a formally empty shell has one too.", "What a shell has below the lowest energy that is counted, as in the 2s bands of N, O and F, is left out, so its count can be short.", "Energies are from the valence-band top, and states are counted down to −12 eV, or −17 for As 4s and Te 5s. A shell may have gaps between its marks, so its centre is a mean and needn't be a level. Weight in a distant band can pull a mark far out, and the centre too.", "The shares of the highest filled and the lowest empty state are means over any states that are degenerate with them. Those within 0.3 eV can differ, since a flatter band nearby can outweigh that state.", "The rest of the states lies in shells that aren't named, such as most elements' outer s, or in no orbital, as between the atoms.", "These states are calculated without spin–orbit coupling, which would split Te 5p.", "The remaining notes are on the crystal's structure and ground state.", "The gap in r²SCAN+rVV10 is typically 20 to 30% too narrow, by our tests."], "structure": {"cell": {"a": 7.259, "b": 5.995, "c": 9.368, "beta": 102.77}, "sites": [["H", "4e", 0.0668, 0.1684, 0.1715], ["As", "4e", 0.1988, 0.132, 0.4137], ["Te", "4e", 0.3776, 0.6246, 0.5895], ["O", "4e", 0.0205, 0.1292, 0.26], ["O", "4e", 0.1747, 0.148, 0.0203], ["O", "4e", 0.1865, 0.6052, 0.0055], ["O", "4e", 0.4058, 0.1451, 0.3553], ["O", "4e", 0.4188, 0.616, 0.3942]], "relaxed_in": "r²SCAN+rVV10", "starting_structure": "a calculated one from the Materials Project"}, "values": {"filled_shells": {"H 1s": {"electrons_per_atom": 0.3, "centre_eV": -6.88, "lower_mark_eV": -9.6, "upper_mark_eV": -3.7}, "As 4s": {"electrons_per_atom": 0.6, "centre_eV": -9.16, "lower_mark_eV": -10.7, "upper_mark_eV": -5.2}, "As 4p": {"electrons_per_atom": 1.2, "centre_eV": -5.16, "lower_mark_eV": -7.3, "upper_mark_eV": -2.5}, "Te 5s": {"electrons_per_atom": 1.5, "centre_eV": -7.97, "lower_mark_eV": -11.2, "upper_mark_eV": -0.3}, "Te 5p": {"electrons_per_atom": 1.8, "centre_eV": -4.31, "lower_mark_eV": -7.3, "upper_mark_eV": -0.6}, "O 2p": {"electrons_per_atom": 5.0, "centre_eV": -2.78, "lower_mark_eV": -7.0, "upper_mark_eV": -0.8}}, "shares_within_0.3_eV_of_the_valence_band_top_percent": {"O 2p": 67, "Te 5s": 14, "Te 5p": 13, "As 4p": 1, "the rest": 4}, "shares_within_0.3_eV_of_the_conduction_band_bottom_percent": {"Te 5p": 50, "O 2p": 16, "As 4s": 13, "As 4p": 3, "H 1s": 1, "the rest": 18}, "shares_of_the_highest_filled_state_percent": {"O 2p": 67, "Te 5p": 15, "Te 5s": 13, "As 4p": 1, "the rest": 3}, "shares_of_the_lowest_empty_state_percent": {"Te 5p": 52, "O 2p": 14, "As 4s": 12, "As 4p": 3, "the rest": 19}}, "ground_state": {"method": "r²SCAN+rVV10", "program": "our DFT code", "energy_above_hull_meV_per_atom": 6, "magnetic_order": "none"}, "notes_on_the_results": {"notes": ["The remaining notes are on the crystal's structure and ground state.", "The crystal lies 6 meV per atom above another structure of this formula, one from the Materials Project in space group P2_1/c too, whose strongest bonds, judged by their lengths, form layers."]}, "run_times": {"this_property": ["Our DFT code, r²SCAN+rVV10 single point with density of states (32 atoms, 60 k-points, 480-point k-mesh for the density of states): 65 s on 16 vCPUs (AMD EPYC)."]}}